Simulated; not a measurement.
{"formula": "Ca2ZnFeSi4O12", "space_group": "C2", "property": "infrared spectrum", "method": {"name": "r²SCAN+U (U = 2.5 eV on Fe), from the harmonic vibrations at Γ and the Born charges, with those charges from Berry phases, and with the electronic permittivity in HSE06", "program": "dft", "known_error": "In our tests of r²SCAN on 200 measured infrared and Raman lines of 41 crystals, half of the frequencies were within 1.6% and nine in ten within 7%, soft ones worst, but no intensity was compared with a measurement; none of those tests was on a magnet."}, "notes": ["In our tests HSE06's electronic permittivity was 5% below the measured one in MnO, and 7 to 25% below PBEsol+U's in four oxides.", "By symmetry, the optical modes are 27A + 30B, seen in both Raman and infrared spectra.", "Only a few kinds of bond are examined in naming a mode's motion, so it may also stretch others.", "The lines are at their harmonic, transverse frequencies. Stability away from Γ wasn't calculated. Intensities are areas, averaged over directions and for a mole of the formula as it's written. A relative one has the largest as 100. Brackets give the direction of the field that is absorbed. Only the main shares of the kinetic energy are given.", "The remaining notes are on the crystal's structure and ground state.", "In our tests on oxides, the gap in r²SCAN with a U missed measured ones by 0.5 eV on average, and was about as often too wide as too narrow.", "r²SCAN+U can choose the wrong magnetic order, or give one to a crystal that really has none."], "structure": {"cell": {"a": 9.825, "b": 8.993, "c": 5.261, "beta": 105.33}, "sites": [["Ca", "2a", 0, 0, 0], ["Ca", "2b", 0, 0.5988, 0.5], ["Zn", "2a", 0, 0.3922, 0], ["Fe", "2b", 0, 0.2059, 0.5], ["Si", "4c", 0.2124, 0.705, 0.0168], ["Si", "4c", 0.2131, 0.89, 0.5185], ["O", "4c", 0.1174, 0.3891, 0.3956], ["O", "4c", 0.1186, 0.2093, 0.9032], ["O", "4c", 0.138, 0.5495, 0.9254], ["O", "4c", 0.1377, 0.0445, 0.427], ["O", "4c", 0.1491, 0.8165, 0.7543], ["O", "4c", 0.1509, 0.7782, 0.2561]], "relaxed_in": "r²SCAN+U (U = 2.5 eV on Fe)", "starting_structure": "a calculated one from the Materials Project"}, "values": {"infrared_active_lines": 57, "strongest_line_cm-1": 863, "its_intensity_km_per_mol": 2146, "total_intensity_km_per_mol": 14202, "highest_polar_longitudinal_frequency_cm-1": 1130, "lines": [{"frequency_cm-1": 106, "symmetry": "B (⊥ b)", "relative_intensity": 0, "raman_active": true, "kinetic_energy": "Ca 62%"}, {"frequency_cm-1": 119, "symmetry": "B (⊥ b)", "relative_intensity": 8, "raman_active": true, "kinetic_energy": "Ca 51%, O 28%, Zn 16%"}, {"frequency_cm-1": 126, "symmetry": "A (∥ b)", "relative_intensity": 0, "raman_active": true, "kinetic_energy": "O 71%, Si 28%"}, {"frequency_cm-1": 144, "symmetry": "B (⊥ b)", "relative_intensity": 0, "raman_active": true, "kinetic_energy": "Zn 29%, O 26%, Fe 20%"}, {"frequency_cm-1": 147, "symmetry": "B (⊥ b)", "relative_intensity": 3, "raman_active": true, "kinetic_energy": "O 42%, Zn 20%"}, {"frequency_cm-1": 149, "symmetry": "B (⊥ b)", "relative_intensity": 0, "raman_active": true, "kinetic_energy": "O 66%"}, {"frequency_cm-1": 160, "symmetry": "A (∥ b)", "relative_intensity": 4, "raman_active": true, "kinetic_energy": "Zn 69%, O 18%"}, {"frequency_cm-1": 166, "symmetry": "A (∥ b)", "relative_intensity": 0, "raman_active": true, "kinetic_energy": "Ca 60%, O 24%"}, {"frequency_cm-1": 180, "symmetry": "B (⊥ b)", "relative_intensity": 2, "raman_active": true, "kinetic_energy": "Ca 48%, Zn 16%, O 15%"}, {"frequency_cm-1": 182, "symmetry": "A (∥ b)", "relative_intensity": 3, "raman_active": true, "kinetic_energy": "Fe 49%, O 39%"}, {"frequency_cm-1": 186, "symmetry": "B (⊥ b)", "relative_intensity": 15, "raman_active": true, "kinetic_energy": "O 50%, Zn 19%, Fe 16%"}, {"frequency_cm-1": 209, "symmetry": "B (⊥ b)", "relative_intensity": 1, "raman_active": true, "kinetic_energy": "Zn 41%, O 27%, Ca 23%"}, {"frequency_cm-1": 215, "symmetry": "A (∥ b)", "relative_intensity": 15, "raman_active": true, "kinetic_energy": "Ca 75%"}, {"frequency_cm-1": 225, "symmetry": "B (⊥ b)", "relative_intensity": 4, "raman_active": true, "kinetic_energy": "Fe 44%, O 33%"}, {"frequency_cm-1": 235, "symmetry": "A (∥ b)", "relative_intensity": 0, "raman_active": true, "kinetic_energy": "O 67%, Si 27%"}, {"frequency_cm-1": 257, "symmetry": "B (⊥ b)", "relative_intensity": 0, "raman_active": true, "kinetic_energy": "O 75%, Ca 18%"}, {"frequency_cm-1": 259, "symmetry": "A (∥ b)", "relative_intensity": 4, "raman_active": true, "kinetic_energy": "O 65%"}, {"frequency_cm-1": 278, "symmetry": "A (∥ b)", "relative_intensity": 3, "raman_active": true, "kinetic_energy": "O 54%, Fe 20%, Ca 16%"}, {"frequency_cm-1": 278, "symmetry": "B (⊥ b)", "relative_intensity": 9, "raman_active": true, "kinetic_energy": "O 61%, Fe 18%, Ca 16%"}, {"frequency_cm-1": 283, "symmetry": "B (⊥ b)", "relative_intensity": 0, "raman_active": true, "kinetic_energy": "O 57%, Ca 19%"}, {"frequency_cm-1": 295, "symmetry": "B (⊥ b)", "relative_intensity": 35, "raman_active": true, "kinetic_energy": "Ca 44%, O 40%"}, {"frequency_cm-1": 298, "symmetry": "A (∥ b)", "relative_intensity": 0, "raman_active": true, "kinetic_energy": "O 85%"}, {"frequency_cm-1": 311, "symmetry": "A (∥ b)", "relative_intensity": 0, "raman_active": true, "kinetic_energy": "O 88%"}, {"frequency_cm-1": 333, "symmetry": "B (⊥ b)", "relative_intensity": 2, "raman_active": true, "kinetic_energy": "O 78%"}, {"frequency_cm-1": 334, "symmetry": "A (∥ b)", "relative_intensity": 0, "raman_active": true, "kinetic_energy": "O 86%"}, {"frequency_cm-1": 342, "symmetry": "B (⊥ b)", "relative_intensity": 3, "raman_active": true, "kinetic_energy": "O 78%"}, {"frequency_cm-1": 361, "symmetry": "A (∥ b)", "relative_intensity": 2, "raman_active": true, "kinetic_energy": "O 99%"}, {"frequency_cm-1": 374, "symmetry": "A (∥ b)", "relative_intensity": 0, "raman_active": true, "kinetic_energy": "O 82%"}, {"frequency_cm-1": 376, "symmetry": "B (⊥ b)", "relative_intensity": 2, "raman_active": true, "kinetic_energy": "O 77%"}, {"frequency_cm-1": 385, "symmetry": "B (⊥ b)", "relative_intensity": 11, "raman_active": true, "kinetic_energy": "O 85%"}, {"frequency_cm-1": 406, "symmetry": "A (∥ b)", "relative_intensity": 9, "raman_active": true, "kinetic_energy": "O 67%, Si 26%"}, {"frequency_cm-1": 431, "symmetry": "B (⊥ b)", "relative_intensity": 6, "raman_active": true, "kinetic_energy": "O 67%, Si 29%"}, {"frequency_cm-1": 440, "symmetry": "B (⊥ b)", "relative_intensity": 70, "raman_active": true, "kinetic_energy": "O 68%, Si 30%"}, {"frequency_cm-1": 456, "symmetry": "A (∥ b)", "relative_intensity": 25, "raman_active": true, "kinetic_energy": "O 70%, Si 29%"}, {"frequency_cm-1": 478, "symmetry": "B (⊥ b)", "relative_intensity": 7, "raman_active": true, "kinetic_energy": "O 68%, Si 28%"}, {"frequency_cm-1": 490, "symmetry": "A (∥ b)", "relative_intensity": 11, "raman_active": true, "kinetic_energy": "O 84%, Si 16%"}, {"frequency_cm-1": 493, "symmetry": "A (∥ b)", "relative_intensity": 6, "raman_active": true, "kinetic_energy": "O 77%, Si 22%"}, {"frequency_cm-1": 495, "symmetry": "B (⊥ b)", "relative_intensity": 0, "raman_active": true, "kinetic_energy": "O 95%"}, {"frequency_cm-1": 501, "symmetry": "A (∥ b)", "relative_intensity": 5, "raman_active": true, "kinetic_energy": "O 89%"}, {"frequency_cm-1": 519, "symmetry": "A (∥ b)", "relative_intensity": 0, "raman_active": true, "kinetic_energy": "O 68%, Si 31%"}, {"frequency_cm-1": 544, "symmetry": "B (⊥ b)", "relative_intensity": 0, "raman_active": true, "kinetic_energy": "O 72%, Si 24%"}, {"frequency_cm-1": 617, "symmetry": "B (⊥ b)", "relative_intensity": 15, "raman_active": true, "kinetic_energy": "O 63%, Si 35%"}, {"frequency_cm-1": 656, "symmetry": "A (∥ b)", "relative_intensity": 0, "raman_active": true, "kinetic_energy": "O 69%, Si 30%"}, {"frequency_cm-1": 675, "symmetry": "A (∥ b)", "relative_intensity": 4, "raman_active": true, "kinetic_energy": "Si 85%, O 15%", "motion": "stretches Si–O"}, {"frequency_cm-1": 706, "symmetry": "B (⊥ b)", "relative_intensity": 0, "raman_active": true, "kinetic_energy": "Si 80%, O 19%", "motion": "stretches Si–O"}, {"frequency_cm-1": 863, "symmetry": "B (⊥ b)", "relative_intensity": 100, "raman_active": true, "kinetic_energy": "O 80%, Si 20%", "motion": "stretches Si–O"}, {"frequency_cm-1": 864, "symmetry": "A (∥ b)", "relative_intensity": 0, "raman_active": true, "kinetic_energy": "O 80%, Si 20%", "motion": "stretches Si–O"}, {"frequency_cm-1": 884, "symmetry": "B (⊥ b)", "relative_intensity": 2, "raman_active": true, "kinetic_energy": "O 78%, Si 22%", "motion": "stretches Si–O"}, {"frequency_cm-1": 900, "symmetry": "A (∥ b)", "relative_intensity": 30, "raman_active": true, "kinetic_energy": "O 80%, Si 20%", "motion": "stretches Si–O"}, {"frequency_cm-1": 946, "symmetry": "B (⊥ b)", "relative_intensity": 66, "raman_active": true, "kinetic_energy": "O 69%, Si 31%", "motion": "stretches Si–O"}, {"frequency_cm-1": 959, "symmetry": "A (∥ b)", "relative_intensity": 36, "raman_active": true, "kinetic_energy": "O 89%", "motion": "stretches Si–O"}, {"frequency_cm-1": 965, "symmetry": "B (⊥ b)", "relative_intensity": 7, "raman_active": true, "kinetic_energy": "O 84%, Si 16%", "motion": "stretches Si–O"}, {"frequency_cm-1": 1008, "symmetry": "A (∥ b)", "relative_intensity": 0, "raman_active": true, "kinetic_energy": "O 70%, Si 30%", "motion": "stretches Si–O"}, {"frequency_cm-1": 1019, "symmetry": "B (⊥ b)", "relative_intensity": 5, "raman_active": true, "kinetic_energy": "O 56%, Si 44%", "motion": "stretches Si–O"}, {"frequency_cm-1": 1024, "symmetry": "A (∥ b)", "relative_intensity": 0, "raman_active": true, "kinetic_energy": "O 54%, Si 46%", "motion": "stretches Si–O"}, {"frequency_cm-1": 1034, "symmetry": "B (⊥ b)", "relative_intensity": 73, "raman_active": true, "kinetic_energy": "O 56%, Si 44%", "motion": "stretches Si–O"}, {"frequency_cm-1": 1053, "symmetry": "A (∥ b)", "relative_intensity": 54, "raman_active": true, "kinetic_energy": "O 58%, Si 42%", "motion": "stretches Si–O"}]}, "ground_state": {"method": "r²SCAN+U", "program": "dft", "energy_above_hull_meV_per_atom": 6, "magnetic_order": "antiferromagnetic"}, "notes_on_the_results": {"notes": ["The Born charges, as means over directions and each element's atoms, are 2.47 for Ca, 2.38 for Zn, 2.29 for Fe, 3.25 for Si and −1.88 for O. A line's dipole needn't follow from the mean Born charges, since their principal values run from −2.87 to −1.36 for O."]}, "run_times": {"this_property": ["r²SCAN+U finite-difference Γ-point phonons with their ground state (40 atoms, 24 k-points, spin-polarised): 40 min on 16 vCPUs (AMD EPYC).", "r²SCAN+U single point with Berry-phase polarisation, 61 runs (40 atoms, 45 k-points, spin-polarised): 24 s to 1.7 min each on 16 vCPUs, summing to 85 min.", "HSE06 single point (40 atoms, 6 k-points, spin-polarised): 8.2 min on 16 vCPUs (AMD EPYC).", "HSE06 DFPT permittivity and Born charges with their ground state (40 atoms, 6 k-points, spin-polarised): 19 min on 32 vCPUs (AMD EPYC).", "Together these used 46 vCPU-hours."]}}